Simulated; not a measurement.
{"formula": "VCoNiAl", "space_group": "F-43m", "property": "plasma frequency and Fermi velocity", "method": {"name": "r²SCAN", "program": "The DFT code and BoltzTraP2 26.3.1", "known_error": "In our tests on 28 metals, its plasma frequencies missed the measured ones by 13% in the median and were mostly too high, most of all in the magnets Fe and FeSn, at 1.7 and 2.6 times the measured."}, "notes": ["BoltzTraP2 interpolated the bands from 145 irreducible k-points. The sums over the Fermi surface are at 300 K, without spin–orbit coupling. The plasma frequency is Drude's, unscreened. All electrons are taken to have one mean free path λ, which isn't calculated. Correlations that make electrons heavier are left out.", "These are the figures of the magnetic order that is given, and can change much with that order.", "The remaining notes are on the crystal's structure and ground state.", "r²SCAN puts the magnetic metals Cr, Fe and Co too low in energy beside many of their compounds, so one that has been made can seem unstable, most of all where that element is among its competing phases.", "r²SCAN can give a metal moments that are too large, or that the real one lacks, and can choose the wrong order."], "values": {"plasma_frequency_eV": 3.32, "rms_fermi_velocity_1e5_m_per_s": 2.44, "resistivity_times_mean_free_path_1e-16_ohm_m2": 12.7, "spin_polarisation_of_current_percent": 100}, "structure": {"cell": {"a": 5.765}, "sites": [["V", "4a", 0, 0, 0], ["Co", "4c", 0.25, 0.25, 0.25], ["Ni", "4d", 0.75, 0.75, 0.75], ["Al", "4b", 0.5, 0.5, 0.5]], "relaxed_in": "r²SCAN", "starting_structure": "a calculated one from the Alexandria database"}, "ground_state": {"method": "r²SCAN", "program": "dft", "energy_above_hull_meV_per_atom": 33, "magnetic_order": "ferromagnetic"}, "notes_on_the_results": {"notes": ["The mean plasma frequency is 3.31 eV for the majority spin and 0.09 eV for the minority spin, which add in squares. In these sums the two spins have 0.84 and 0.01 states per eV and atom, with root-mean-square velocities of 2.44 and 0.86 × 10⁵ m/s. With one relaxation time, the current's spin polarisation is 100%, in favour of the majority spin."]}, "run_times": {"this_property": ["r²SCAN single point with band energies, 3 runs (4 atoms, 16×16×16 k-mesh, spin-polarised): from 20 s (bands at 72 k-points) to 30 s (bands at 320 k-points) on 4 vCPUs (AMD EPYC), summing to 71 s.", "BoltzTraP2, band interpolation and Boltzmann transport, 2 runs (4 atoms, 6 bands): 4 s (72 irreducible k-points) and 4 s (145 irreducible k-points) on 4 vCPUs (AMD EPYC).", "Together these used 5.3 vCPU-minutes."]}}